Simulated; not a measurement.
{"formula": "Au4AlSn", "space_group": "C2/m", "property": "Bader charges", "method": {"name": "r²SCAN, with Bader's analysis of the density", "program": "our DFT code", "known_error": "In our tests on over 100 crystals, our DFT code's and VASP's mean charges of an element differed by 0.01 e in the median, and by about 0.3 e at most, in perchlorates, where our DFT code's match a calculation with all the electrons."}, "notes": ["Sites are numbered by element in the order of the structure's list, and are given only where an element's atoms differ by 0.05 e or more.", "A Bader charge is not an oxidation state: in a salt it's usually smaller, and in an alloy it also counts how the atoms share the space.", "Our own script averages the atoms' charges, and gives any maximum of the density on a bond between two like atoms of a non-metal or metalloid to those atoms.", "Electrons between the atoms, as in an electride, count as an atom's unless the density has a maximum there.", "The values leave out spin–orbit coupling."], "structure": {"cell": {"a": 5.246, "b": 5.054, "c": 8.367, "beta": 92.38}, "sites": [["Au", "4i", 0.0289, 0, 0.6804], ["Au", "4i", 0.4485, 0, 0.1556], ["Al", "2a", 0, 0, 0], ["Sn", "2d", 0, 0.5, 0.5]], "relaxed_in": "r²SCAN", "starting_structure": "a calculated one from the Alexandria database"}, "values": {"mean_charges_e": {"Au": -0.67, "Al": 1.88, "Sn": 0.79}, "charges_of_unlike_sites_e": {"Au1": -0.61, "Au2": -0.72}, "mean_basin_volumes_Å3": {"Au": 21.4, "Al": 7.4, "Sn": 17.7}}, "ground_state": {"method": "r²SCAN", "program": "our DFT code", "energy_above_hull_meV_per_atom": 69, "magnetic_order": "none"}, "run_times": {"this_property": ["Our DFT code, r²SCAN single point with Bader charges (6 atoms, 784 k-points): 40 s on 4 vCPUs (Intel Xeon)."]}}